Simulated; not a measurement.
{"formula": "MgAgAu", "space_group": "Cmcm", "property": "plasma frequency and Fermi velocity", "method": {"name": "r²SCAN", "program": "The DFT code and BoltzTraP2 26.3.1", "known_error": "In our tests on 28 metals, its plasma frequencies missed the measured ones by 13% in the median and were mostly too high, most of all in the magnets Fe and FeSn, at 1.7 and 2.6 times the measured."}, "notes": ["BoltzTraP2 interpolated the bands from 840 irreducible k-points. The sums over the Fermi surface are at 300 K, without spin–orbit coupling. The plasma frequency is Drude's, unscreened. All electrons are taken to have one mean free path λ, which isn't calculated. Correlations that make electrons heavier are left out."], "values": {"plasma_frequency_eV": 6.97, "rms_fermi_velocity_1e5_m_per_s": 11.6, "resistivity_times_mean_free_path_1e-16_ohm_m2": 12.3, "lowest_plasma_frequency_eV": 6.61, "highest_plasma_frequency_eV": 7.42, "resistivity_times_mean_free_path_along_best_axis_1e-16_ohm_m2": 11.3, "resistivity_times_mean_free_path_along_worst_axis_1e-16_ohm_m2": 13.2}, "structure": {"cell": {"a": 3.813, "b": 12.98, "c": 4.202}, "sites": [["Mg", "4c", 0, 0.0873, 0.25], ["Ag", "4c", 0, 0.7509, 0.25], ["Au", "4c", 0, 0.4209, 0.25]], "relaxed_in": "r²SCAN", "starting_structure": "a calculated one from the Alexandria database"}, "ground_state": {"method": "r²SCAN", "program": "dft", "energy_above_hull_meV_per_atom": 35, "magnetic_order": "none"}, "notes_on_the_results": {"notes": ["The plasma frequency is 7.42 eV along a, 6.86 along c and 6.61 along b, with a root mean square of 6.97. On their own k-mesh, these sums have 0.24 states per eV and atom at the Fermi level.", "The resistivity times λ is 11.3 × 10⁻¹⁶ Ω m² along a, 12.5 along c and 13.2 along b, with a harmonic mean of 12.3."]}, "run_times": {"this_property": ["r²SCAN single point with band energies (6 atoms, 400 k-points, bands at 132 k-points): 15 s on 4 vCPUs (AMD EPYC).", "r²SCAN single point with band energies, 4 runs (6 atoms, 400 k-points): from 6 s (bands at 335 k-points) to 9 s (bands at 320 k-points) on 16 vCPUs (AMD EPYC), summing to 31 s.", "BoltzTraP2, band interpolation and Boltzmann transport, 3 runs (6 atoms, 4 bands): from 7 s (132 irreducible k-points) to 11 s (840 irreducible k-points) on 4 vCPUs (Intel Xeon), summing to 27 s.", "Together these used 11 vCPU-minutes."]}}